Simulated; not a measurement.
{"formula": "Ba2Tb2Cu2Ti2O11", "space_group": "P4/mmm", "property": "magnetic ordering temperature, exchange couplings and magnons", "method": {"name": "r²SCAN linear response, with a classical Monte Carlo", "program": "Our DFT code and UppASD 6.0.2"}, "notes": ["The spins are turned slightly, with all the electrons free to relax, and the energy is mapped on E = −Σ J e·e over pairs of unit vectors, so a positive J favours parallel spins.", "The response leaves out the U with which the crystal was relaxed.", "The Curie–Weiss temperature is much rougher than an ordering temperature, and can have the wrong sign where couplings compete.", "A coupling's neighbours are the number of such pairs that an atom of its first site has, on average.", "With the same couplings, quantum spins S would have mean-field and Curie–Weiss temperatures (S + 1)/S times as large as these classical ones.", "The remaining notes are on the crystal's structure and ground state.", "Tb is calculated as trivalent, with its 4f electrons held in the core, so their moment and levels are left out. Its PAW file is pslibrary's, regenerated with an added f projector that was set by agreement with VASP.", "Tb's filled 4f level can really lie above the anions' bands, and narrow the gap greatly.", "In our tests on ten oxides and oxychlorides of divalent Cu, the gap in r²SCAN with a U missed measured ones by 0.4 eV on average, and was from 1.0 too narrow to 0.4 too wide.", "r²SCAN+U can choose the wrong magnetic order, or give one to a crystal that really has none."], "caution": "Some of these results are doubtful; see the notes after them.", "structure": {"cell": {"a": 3.88, "c": 15.687}, "sites": [["Ba", "2g", 0, 0, 0.2689], ["Tb", "1a", 0, 0, 0], ["Tb", "1b", 0, 0, 0.5], ["Cu", "2h", 0.5, 0.5, 0.3965], ["Ti", "2h", 0.5, 0.5, 0.1249], ["O", "1c", 0.5, 0.5, 0], ["O", "2h", 0.5, 0.5, 0.2435], ["O", "4i", 0, 0.5, 0.1101], ["O", "4i", 0, 0.5, 0.4085]], "relaxed_in": "r²SCAN+U (U = 3 eV on Cu and 1.4 eV on Ti)", "starting_structure": "a calculated one from the Materials Project"}, "values": {"neel_temperature_without_4f_moments_K": 236, "mean_field_temperature_without_4f_moments_K": 402, "curie_weiss_temperature_without_4f_moments_K": -331, "model_keeps_the_order": true, "magnon_bandwidth_meV": 431, "fastest_magnon_speed_km_per_s": 140, "mean_spins_with_what_they_induce_μB": {"Cu": 0.65}, "chief_couplings": [{"pair": "Cu–Cu", "distance_Å": 3.25, "neighbours": 1, "spins": "opposed", "J_meV": -2.8}, {"pair": "Cu–Cu", "distance_Å": 3.88, "neighbours": 4, "spins": "opposed", "J_meV": -20.4}, {"pair": "Cu–Cu", "distance_Å": 5.06, "neighbours": 4, "spins": "parallel", "J_meV": 0.6}, {"pair": "Cu–Cu", "distance_Å": 5.49, "neighbours": 4, "spins": "parallel", "J_meV": 5.4}, {"pair": "Cu–Cu", "distance_Å": 7.76, "neighbours": 4, "spins": "parallel", "J_meV": -4.4}, {"pair": "Cu–Cu", "distance_Å": 8.68, "neighbours": 8, "spins": "opposed", "J_meV": -1.2}, {"pair": "Cu–Cu", "distance_Å": 10.97, "neighbours": 4, "spins": "parallel", "J_meV": 1.5}]}, "ground_state": {"method": "r²SCAN+U", "program": "our DFT code", "energy_above_hull_meV_per_atom": 37, "magnetic_order_without_4f_moments": "antiferromagnetic"}, "notes_on_the_results": {"notes": ["In this calculation it is an insulator. The 4f spins of Tb are left out, since those electrons are held in the core. So these results are for the other spins alone. In the real crystal the 4f spins couple to those, which can change the order, its temperature and its magnons, most where the other spins' own couplings are weak.", "All of one atom's couplings add up to: Cu +104 meV. In such a sum each counts as positive where it favours this order. The model fades them out between 7 and 14 Å, and each sum is of the faded ones, though the chief couplings are given whole. In the model, parallel spins lie 95 meV per spin above this order, with the structure held.", "In the model this order is stable against every small turn, so no spiral, canting or other order lies lower.", "In one direction its order has next to no stiffness, since its layers or chains are hardly coupled or since couplings cancel, and a lone layer or chain of such spins never quite orders. So the Monte Carlo's figure is only an estimate: the temperature at which the order spreads across the finite sample that was simulated, or across one of its layers. Whether and where the real crystal orders would depend on its anisotropy and on quantum fluctuations, which are left out.", "The magnons are from linear spin-wave theory without anisotropy. The long waves' speed in the slowest direction couldn't be settled.", "The response is on a k-mesh of 72 points, with a smearing of 0.05 eV.", "On Cu, r²SCAN's magnons are probably too high, as Sr₂CuO₂Cl₂'s are by nearly half."]}, "run_times": {"this_property": ["Our DFT code, r²SCAN single point (38 atoms, 32 k-points, spin-polarised, light settings): 22 s on 16 vCPUs (AMD EPYC).", "Our DFT code, r²SCAN single point with exchange couplings (38 atoms, 72 k-points, spin-polarised): 7.2 min on 16 vCPUs (Intel Xeon).", "UppASD, classical Heisenberg Monte Carlo temperature scan with the model's ground state and spin waves (4 spins and 180 couplings per cell, supercells of some thousands of spins): 5.1 min on 2 vCPUs (AMD EPYC).", "Together these used 2.2 vCPU-hours."]}}